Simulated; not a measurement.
{"property": "binding of a point defect to a dislocation", "host": "InP", "host_structure": "zinc-blende", "dislocation": "perfect 60° dislocation", "burgers_vector": "1/2⟨110⟩, 4.18 Å long", "line": "⟨110⟩", "glide_plane": "{111}", "core": "In core", "form": "glide set, with a 5/7 ring and a single period (rings as seen along the line)", "defect": "P vacancy", "series": ["Substitutes for P, and its vacancy, at the perfect 60° dislocation (In core) in InP, by defect", "P vacancy at the dislocations of InP, by dislocation"], "definition": "The defect's energy in the perfect crystal less that at its best place found at the core, each over the same cell without it, so that a positive value means attraction. The defect is defined by the atoms added and removed, and may take any shape. The main value has the Fermi level at the middle of each method's own gap, and on each side the charge that HSE06 makes stable there, among those found. The cores' own bands keep their filling.", "cell": "A periodic cell of 576 atoms, 16.7 Å long along the line, has two straight dislocations of opposite sign. Each lies 20 Å from the nearest other, and the cell was strained to cancel its mean stress, except along the line. They were begun undissociated, and the cell is too small for widely split partials. The two cores are chemically unlike, and can carry opposite charges, which shifts each one's electrostatic potential. One dislocation takes the defect.", "method": "Plane-wave PAW DFT in our DFT code, at 0 K, with no vibrations or spin–orbit coupling. Every run has a cutoff of 330 eV (the middle of its fade, and below the program's default for many elements) and Gaussian smearing of 0.01 eV. r²SCAN relaxed the structures, at its own lattice. The values in HSE06 and a dielectric-dependent r²SCAN hybrid (10.3% exact exchange, which is 1/ε∞ in r²SCAN) are single points on those. Each supercell's energy follows our DFT code's search for lower electronic states, magnetic ones included. The reference is a perfect supercell of 576 atoms with the same length along the line. Forces are under 0.02 eV/Å, at the k-point (¼, ¼, ¼). Charged cells have Kumagai and Oba's correction, with r²SCAN's static permittivity (a mean of 12.7), and the two cells are aligned by the potential at the atoms farthest from the cores. A charge counts only where our own test finds its carriers bound to the defect, and not spread through the cell or along a core. A carrier that only a hybrid's own relaxation would trap is missed.", "search": "At the core the learned potential PET-MAD made 57 relaxations, from unlike sites and from random leaps. At each charge of the main search another learned potential relaxed 37 starts. In 124 more in all, a neighbour had filled the vacancy. DFT relaxed 39 structures: the lowest of those and some sites picked for their strain or bonding, and at other charges its own lowest and some with a bond opened, and some for their likeness to the crystal's best. The perfect crystal was searched likewise, with 29 in DFT.", "known_errors": "This kind of calculation missed its small check against measurements. In Si, r²SCAN binds neutral O 44% and neutral B 90% more strongly than measured, and neutral Au 53% more weakly, though measurements average over sites. A weaker check of sites, mostly against images of nitride alloys, passed with 9 of 10: in eight cases in GaN, AlN and diamond (four from one experiment) r²SCAN puts the solute on the observed side of the core, as its size alone would, and in GaN it picks the dislocation that gathers more Al, but not the one that gathers more Mg. Binding energies in other hosts, and the charge levels, are unchecked. In 15 repeats, a cell with 1.8 times the atoms changed r²SCAN's binding by 0.025 eV (3%) on average, and by up to 0.08 eV (20%) for a charged dopant in GaAs. In 5, a longer line changed it by 0.016 eV (1%) on average. In 29 random cases, two searches from different seeds, one twice as wide and neither with exchanges of atoms, gave main values within 0.05 eV in 25. For a vacancy and an interstitial in SiC they differed by 0.6 and 0.7 eV (19 and 66%). In 6 cases the energy at some charge differed by over 0.1 eV, so the other charges and the levels are less sure. On 67 bindings in 14 semiconductors, r²SCAN in VASP differed by 0.024 eV (2%) on average, and at most by 0.18 eV (43%), for Cu in InP. That leaves out five in which VASP ended in another spin state, and those in which it gave no value. In 58 tests of r²SCAN, PBEsol and RPBE on small cells, these settings gave forces within 0.5% of those at 600 eV with the default cores.", "doubts": ["A charged defect's binding here includes the electrostatic potential of a charged line, which depends on the distance to the other core, and in a real crystal on its screening."], "charge": {"at_the_core": 1, "in_the_perfect_crystal": 1}, "binding_energy_eV": {"r²SCAN": 1.04, "HSE06": 1.02, "dielectric-dependent r²SCAN hybrid": 1.02}, "agreement": "All find attraction. They span 0.02 eV, or 2% of their mean size.", "by_charge": {"+3": {"r²SCAN at the core": "leaves holes in a band", "r²SCAN in the perfect crystal": "4 In at 3.13–3.14 Å from the defect's middle, 0.0 μB, and metastable, as freeing carriers to a band gains 0.08 eV"}, "+2": {"r²SCAN at the core": "not calculated", "r²SCAN in the perfect crystal": "4 In at 2.68–2.86 Å from the defect's middle, 1.0 μB, and metastable, as freeing carriers to a band gains 0.20 eV"}, "+1": {"r²SCAN at the core": "3 In at 1.68–2.76 Å from the defect's middle, 0.0 μB", "r²SCAN in the perfect crystal": "3 In at 2.16–2.86 Å from the defect's middle, 0.0 μB", "binding_eV": {"r²SCAN": 1.04, "HSE06": 1.02}}, "0": {"r²SCAN at the core": "4 In at 1.37–2.71 Å from the defect's middle, 1.0 μB", "r²SCAN in the perfect crystal": "4 In at 2.28–2.29 Å from the defect's middle, 1.0 μB", "binding_eV": {"r²SCAN": 1.41, "HSE06": 1.45}}, "−1": {"r²SCAN at the core": "4 In at 1.93–2.50 Å from the defect's middle, 0.0 μB", "r²SCAN in the perfect crystal": "4 In at 2.20–2.21 Å from the defect's middle, 0.0 μB", "binding_eV": {"r²SCAN": 1.69, "HSE06": 1.78}}, "−2": {"r²SCAN at the core": "4 In at 2.07–2.45 Å from the defect's middle, 1.0 μB, but not stable while the clean core is neutral, so the core itself may hold these carriers", "r²SCAN in the perfect crystal": "4 In at 2.11 Å from the defect's middle, 1.0 μB, and metastable, as freeing carriers to a band gains 0.55 eV"}, "−3": {"r²SCAN at the core": "4 In at 1.89–2.46 Å from the defect's middle, 0.0 μB, but not stable while the clean core is neutral, so the core itself may hold these carriers", "r²SCAN in the perfect crystal": "4 In at 2.02–2.03 Å from the defect's middle, 0.0 μB, and metastable, as freeing carriers to a band gains 1.07 eV"}}, "charge_levels": {"about": "Transitions between the charges that count, in eV above the perfect crystal's valence edge, so with no shallow, hydrogen-like ones. HSE06 has only the charges that r²SCAN makes stable, or nearly so, in or near its gap, at the core or in the crystal. The core's are given only within the window in which the clean core stays neutral, as judged by the clean array's bands and by opening or forming a bond to trap two carriers, with like trials of one.", "r²SCAN": {"crystal's_gap": 1.03, "in_the_perfect_crystal": {"+1/−1": 0.76}, "window": [0.22, 0.89], "at_the_core": {"+1/−1": 0.43}, "binding_eV_with_the_Fermi_level_at_the_window's_ends": [1.04, 1.69]}, "HSE06": {"crystal's_gap": 1.36, "in_the_perfect_crystal": {"+3/+1": 0.28, "+1/−1": 1.07}, "window": [0.24, 1.2], "at_the_core": {"+1/−1": 0.69}, "binding_eV_with_the_Fermi_level_at_the_window's_ends": [0.93, 1.78]}}, "by_place": {"about": "r²SCAN's binding at each unlike place that it relaxed, with the charge +1 there and in the perfect crystal.", "columns": ["x from the core's middle (Å)", "y", "the clean site's volume (% over the crystal's)", "nearest atoms", "binding (eV)"], "rows": [[3.4, -0.1, 0.2, "3 In at 1.68–2.76 Å from the defect's middle", 1.04], [3.5, -0.2, 0.2, "2 In at 1.80–2.53 Å from the defect's middle", 0.98], [-0.4, 3.4, -4.7, "3 In at 2.06–2.14 Å from the defect's middle", 0.93], [-2.1, -0.2, 0.7, "2 In at 2.09–2.35 Å from the defect's middle", 0.88], [0.1, -3.3, 14.2, "2 In at 2.17–2.56 Å from the defect's middle", 0.27], [-10.0, 10.1, -0.1, "2 In at 2.14–2.16 Å from the defect's middle", 0.04, "between the dislocations"]]}, "structures_in_r²SCAN": {"about": "Of the main states. Atoms are given in Å from the middle of the defect, with z along the line, and at the core y normal to {111}. The crystal's nearest neighbours are 2.56 Å apart.", "clean_core": {"period_ang": 4.18, "in_8.35_ang_of_line": {"rings_of_3_4_5_or_7_atoms": {"5": 2, "7": 6}, "atoms_without_their_four_usual_neighbours": {"In bonded to 1 In and 2 P": 2, "In bonded to 1 In and 3 P": 2}}, "shortest_and_longest_bonds_ang": {"In–P": [2.48, 2.73], "In–In": [2.75, 2.75]}, "least_and_greatest_bond_angle_deg": [92, 144]}, "at_the_core": {"ang_from_the_core's_middle": 3.4, "side": "level with its middle", "clean_site's_Voronoi_volume_percent_over_the_crystal's": 0.2, "clean_site's_neighbours": {"In": 4}, "electron's_potential_energy_at_the_clean_site_over_the_far_atoms'_eV": -0.1, "nearest_atoms": "3 In at 1.68–2.76 Å from the defect's middle", "ang_off_its_site": 0.13, "host_atoms_that_moved_over_0.3_bonds": 2, "moment_added_to_the_cell_muB": 0.0, "charge_correction_eV": 0.06, "atoms": ["In -0.28 0.94 -1.37", "In 2.48 0.95 -0.14", "In -1.03 1.20 2.27", "In -0.92 -2.97 -0.38", "In -3.11 1.08 0.43", "P 0.43 -3.36 1.75", "P -0.31 3.49 -1.80", "P -0.19 0.02 -3.95", "P 3.52 -0.06 1.94", "P 0.02 -0.02 4.18", "P 3.59 -0.10 -2.17", "P 0.48 -3.46 -2.42", "In -3.14 1.17 -2.64", "P -0.30 3.60 2.35", "In 2.99 -2.59 1.83", "In 3.01 -2.62 -2.29"]}, "in_the_perfect_crystal": {"nearest_atoms": "3 In at 2.16–2.86 Å from the defect's middle", "ang_off_its_site": 0.0, "host_atoms_that_moved_over_0.3_bonds": 0, "moment_added_to_the_cell_muB": 0.0, "charge_correction_eV": 0.06, "atoms": ["In -1.04 0.57 -1.80", "In -0.08 -2.16 -0.14", "In 2.70 0.94 -0.03", "In -1.38 0.94 2.35", "P -1.16 3.21 -2.01", "P 1.13 -3.27 1.94", "P -3.56 -0.02 -2.06", "P -2.38 -3.35 -0.02", "P 0.00 -0.02 -4.11", "P 1.17 -3.35 -2.08", "P 3.61 -0.01 2.11", "P 2.40 3.43 0.00", "P -1.20 3.43 2.08", "P 0.02 -0.01 4.20", "P 3.63 -0.02 -2.14", "P -3.67 -0.03 2.08"]}}, "run_times": ["r²SCAN relaxation of the host alone in the dipole's cell, with a search for lower electronic states, in our DFT code (576 atoms): 53 s on one H200.", "a search of a defect's sites and shapes, with the learned potential PET-MAD, 2 runs (576 atoms): 171 to 226 s each on 16 vCPUs (AMD EPYC, Intel Xeon).", "r²SCAN relaxation of the defect in the dipole's cell, with a search for lower electronic states, in our DFT code, 39 runs (575 atoms): 51 to 529 s each on one H100.", "relaxations with a learned potential, and not DFT, 21 runs (575 atoms): 4 to 14 s each on one shared H100.", "HSE06 single point of the defect in the dipole's cell, with a search for lower electronic states, in our DFT code, 6 runs (575 atoms): 117 to 1,099 s each on one H100.", "HSE06 single point of the host alone in the dipole's cell, with a search for lower electronic states, in our DFT code (576 atoms): 116 s on one H100.", "r²SCAN relaxation of carriers that the clean core traps, in the dipole's cell, with a search for lower electronic states, in our DFT code, 6 runs (576 atoms): 145 to 476 s each on one H100.", "HSE06 single point of carriers that the clean core traps, in the dipole's cell, with a search for lower electronic states, in our DFT code, 3 runs (576 atoms): 125 to 128 s each on one H100.", "r²SCAN relaxation of the host after the guest has left, in the dipole's cell, with a search for lower electronic states, in our DFT code, 2 runs (576 atoms): 57 to 59 s each on one H100.", "dielectric-dependent r²SCAN hybrid single point of the defect in the dipole's cell, with a search for lower electronic states, in our DFT code (575 atoms): 160 s on one H100.", "dielectric-dependent r²SCAN hybrid single point of the host alone in the dipole's cell, with a search for lower electronic states, in our DFT code (576 atoms): 153 s on one H100.", "r²SCAN relaxation of the host alone in the perfect supercell, with a search for lower electronic states, in our DFT code (576 atoms): 46 s on one H100.", "r²SCAN relaxation of the defect in the perfect supercell, with a search for lower electronic states, in our DFT code, 29 runs (575 atoms): 47 to 193 s each on one H100.", "HSE06 single point of the defect in the perfect supercell, with a search for lower electronic states, in our DFT code, 4 runs (575 atoms): 118 to 126 s each on one H100.", "HSE06 single point of the host alone in the perfect supercell, with a search for lower electronic states, in our DFT code (576 atoms): 111 s on one H200.", "dielectric-dependent r²SCAN hybrid single point of the defect in the perfect supercell, with a search for lower electronic states, in our DFT code (575 atoms): 163 s on one H100.", "dielectric-dependent r²SCAN hybrid single point of the host alone in the perfect supercell, with a search for lower electronic states, in our DFT code (576 atoms): 148 s on one H200."]}